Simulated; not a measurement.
{"formula": "PrAu2Si2", "space_group": "I4/mmm", "property": "Bader charges", "method": {"name": "r²SCAN, with Bader's analysis of the density", "program": "our DFT code", "known_error": "In our tests on ten compounds of lanthanides with 4f in the core, our DFT code's charge on the lanthanide was 0.03 to 0.08 e higher than VASP's, and no other element's differed by more."}, "notes": ["A Bader charge is not an oxidation state: in a salt it's usually smaller, and in an alloy it also counts how the atoms share the space.", "Our own script averages the atoms' charges, and gives any maximum of the density on a bond between two like atoms of a non-metal or metalloid to those atoms.", "Electrons between the atoms, as in an electride, count as an atom's unless the density has a maximum there.", "The values leave out spin–orbit coupling.", "The remaining notes are on the crystal's structure and ground state.", "Pr is calculated as trivalent, with its 4f electrons held in the core, so their moment and levels are left out. Its PAW file is pslibrary's, regenerated with an added f projector that was set by agreement with VASP.", "The ground state's values with spin–orbit coupling are our DFT code's without it, plus the changes that VASP finds in r²SCAN, since our DFT code can't add it with our PAW files that hold 4f electrons in the core."], "values": {"mean_charges_e": {"Pr": 1.62, "Au": -0.88, "Si": 0.07}, "mean_basin_volumes_Å3": {"Pr": 20.1, "Au": 21.9, "Si": 16.1}}, "structure": {"cell": {"a": 4.329, "c": 10.248}, "sites": [["Pr", "2a", 0, 0, 0], ["Au", "4d", 0, 0.5, 0.25], ["Si", "4e", 0, 0, 0.3853]], "relaxed_in": "r²SCAN", "starting_structure": "a measured one from the Crystallography Open Database"}, "ground_state": {"method": "r²SCAN", "program": "our DFT code", "energy_above_hull_meV_per_atom": 0, "magnetic_order_without_4f_moments": "none"}, "repeats": [{"of": "Bader's analysis", "report": ["The program critic2 divided VASP's r²SCAN density of our DFT code's structure among the atoms by Bader's method.", "Bader charges, in e, as each element's mean: Pr +1.59, Au −0.90 and Si +0.11.", "The f projector that our DFT code uses for Pr was set by agreement with VASP, so the two codes aren't wholly independent here."]}], "run_times": {"this_property": ["Our DFT code, r²SCAN single point with Bader charges (5 atoms, 972 k-points): 15 s on 4 vCPUs (AMD EPYC)."]}}